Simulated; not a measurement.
{"molecule": "SiCpF3", "what": "The cross section and rate for the ionisation of (cyclopentadienyl)trifluorosilane by electrons, with its polarisability, in the gas", "formula": "C5H5F3Si", "ligands": {"Cp": "cyclopentadienyl"}, "about": "Each species is calculated as one molecule in vacuum, in its lowest form found. Molecules are chosen to fill series, and some have never been made.", "series": ["The ions of MCpF3, in the gas", "The ions of SiF3X, in the gas", "The ions of SiCpX3, in the gas", "The ions of SiCpFₙ, in the gas"], "method": {"structure": "The lowest form found of the neutral, a singlet, from starts that the learned potential OrbMol-v2 proposed. It was relaxed in ωB97X-D3(BJ), in PySCF.", "cross_section": "The binary-encounter-Bethe (BEB) model of Kim and Rudd (Phys. Rev. A 50, 3954), a formula with no fitted constant, on the binding and kinetic energies of Hartree–Fock orbitals from PySCF 2.15.1. Those are in def2-TZVP. The level with the largest share (100%) of the orbital that ωB97X-D3(BJ)'s ion lacks is moved to ωB97M-V's vertical ionisation energy, as is any that lies above that, and the others keep Hartree–Fock's energies, which are often too deep. The rates depend strongly on those levels, so they're rougher than the peak. It's the total over all the ions that a collision gives, but leaves out excitation followed by autoionisation. Orbitals of like energies are listed together. Atoms beyond Ne have that basis uncontracted, and SBKJC core potentials, after Huo and Kim (Chem. Phys. Lett. 319, 576). Ionisation from those cores is left out.", "on_G₀W₀'s_levels": "The same sum, on ωB97X-D3(BJ)'s orbitals in that basis, with their binding energies from PySCF's G₀W₀ (density-fitted, by analytic continuation), and with no level moved. Each estimates a band of the photoelectron spectrum, without spin–orbit coupling, though beyond about 20 eV a real band often breaks up into satellites. Levels that DFT puts deeper than 40 eV only keep DFT's energies, and are marked so. A level's make-up is Löwdin's, in the free atoms' orbitals.", "dipole_and_polarisability": "ωB97M-V without its VV10 term, in PySCF, with all electrons in x2c-TZVPPall and diffuse functions. The polarisability is the electronic part alone, from the dipole in small static fields."}, "checks_against_measurements": ["On 13 measured peak cross sections of main-group molecules (etchants, CO2 and halides of Si, Ga, Ge and Sn), BEB on Hartree–Fock's levels is off by a mean of 1.54 Å² (20.6%), and it misses the limits that were set beforehand (20% in values, 50% in their differences, and 85% of those with the right sign). Its mean signed error is -9.8%, and its largest is 3.71 Å². Its differences between related molecules are 38% off, and 10 of the 11 that are clearly not zero have the right sign. On those 13, BEB on G₀W₀'s levels is off by 22.7%, and misses the limits too. On 7 more (alcohols, oxides of nitrogen and C2H2), which are too few to judge, the two are off by 12.5% and 20.6%, or 16.1% and 19.5% with a rough value for SiMe4.", "The rates, and the cross sections away from the peak, aren't checked.", "On 240 measured photoelectron bands up to 20 eV, of 50 small closed-shell molecules with no metal (matched in order), G₀W₀ is off by a mean of 0.24 eV (1.6%) and at most 1.0 eV, which passes the limit of 3% that was set beforehand. On 58 measured first bands of closed shells, many with heavy atoms, G₀W₀ is off by a mean of 0.15 eV (1.3%) and at most 0.5 eV, which passes the limit of 3% that was set beforehand. Radicals' aren't checked.", "On 16 measured polarisabilities (of hydrides, halides, three metallocenes and OsO4), ωB97M-V is off by a mean of 0.31 Å³ (3.6%), which passes the limit of 6% that was set beforehand, as do its trends. It had no case like this one, so this counts as unchecked."], "vertical_ionisation_energy_eV": {"ωB97M-V": 8.98, "PBE0-D3(BJ)": 8.92, "r²SCAN-D4": 8.85, "B2GP-PLYP-D3(BJ)": 9.04, "CCSD(T)": 9.22}, "Hartree–Fock_orbitals_[binding_eV,kinetic_eV,electrons]": [[9.0, 29.5, 2, "moved to the ionisation energy"], [11.3, 29.7, 2], [14.3, 36.6, 4], [14.8, 37.5, 2], [15.7, 35.2, 2], [16.1, 35.8, 2], [17.6, 88.3, 2], [18.0, 84.1, 4], [18.8, 80.2, 4], [19.2, 53.4, 2], [19.6, 46.0, 2], [20.0, 66.2, 2], [20.2, 74.9, 2], [20.7, 44.4, 4], [22.3, 64.3, 2], [26.7, 38.7, 2], [26.8, 42.6, 2], [32.0, 37.9, 2], [43.8, 102.5, 6], [306.1, 435.9, 10], [715.8, 1013.4, 6]], "BEB_cross_section_Å²": {"10 eV": 0.184, "12 eV": 0.626, "15 eV": 1.48, "20 eV": 3.69, "30 eV": 8.35, "50 eV": 12.9, "70 eV": 14.4, "100 eV": 14.6, "200 eV": 12.3, "500 eV": 7.63, "1000 eV": 4.73}, "its_peak": {"eV": 89, "Å²": 14.7}, "BEB_rate_coefficient_for_Maxwellian_electrons_m³_per_s": {"kT = 2 eV": {"value": 3.2e-16, "with_the_methods'_highest_and_lowest_ionisation_energies": [2.8e-16, 3.4e-16]}, "kT = 3 eV": {"value": 2.3e-15, "with_the_methods'_highest_and_lowest_ionisation_energies": [2.2e-15, 2.4e-15]}, "kT = 5 eV": {"value": 1.5e-14, "with_the_methods'_highest_and_lowest_ionisation_energies": [1.4e-14, 1.5e-14]}, "kT = 10 eV": {"value": 8.4e-14, "with_the_methods'_highest_and_lowest_ionisation_energies": [8.3e-14, 8.5e-14]}}, "on_G₀W₀'s_levels": {"G₀W₀_levels_[binding_eV,kinetic_eV,electrons,make-up]": [[9.1, 31.8, 2, "97% C 2p"], [10.9, 33.2, 2, "83% C 2p"], [13.1, 39.1, 2, "73% C 2p"], [13.5, 38.3, 4, "77% C 2p"], [14.4, 37.0, 2, "69% C 2p, 26% H 1s"], [14.9, 58.6, 2, "49% F 2p, 40% C 2p"], [15.5, 89.5, 2, "98% F 2p"], [15.9, 73.0, 2, "75% F 2p"], [15.9, 84.6, 2, "94% F 2p"], [16.7, 81.5, 4, "97% F 2p"], [17.2, 59.7, 2, "63% F 2p, 20% C 2p"], [17.9, 30.1, 2, "55% C 2p, 26% H 1s"], [18.1, 75.4, 4, "84% F 2p"], [18.4, 37.2, 2, "49% C 2p, 22% C 2s"], [18.8, 46.3, 2, "35% C 2p, 22% F 2p"], [20.0, 57.5, 2, "50% F 2p"], [23.1, 41.4, 4, "54% C 2s, 29% C 2p"], [27.2, 38.5, 2, "66% C 2s, 21% C 2p"], [37.6, 105.7, 4, "88% F 2s"], [38.3, 96.8, 2, "81% F 2s"], [280.1, 435.4, 10, "99% C 1s", "DFT's"], [674.1, 1012.8, 6, "100% F 1s", "DFT's"]], "BEB_cross_section_Å²": {"10 eV": 0.147, "12 eV": 0.602, "15 eV": 1.68, "20 eV": 4.64, "30 eV": 10.1, "50 eV": 15.1, "70 eV": 16.6, "100 eV": 16.7, "200 eV": 13.9, "500 eV": 8.56, "1000 eV": 5.29}, "its_peak": {"eV": 86, "Å²": 16.8}, "BEB_rate_coefficient_for_Maxwellian_electrons_m³_per_s": {"kT = 2 eV": 3.3e-16, "kT = 3 eV": 2.6e-15, "kT = 5 eV": 1.8e-14, "kT = 10 eV": 1e-13}, "agreement": "Its first level, at 9.11 eV, is 1% above ωB97M-V's vertical ionisation energy. Its peak is 14% above that on Hartree–Fock's levels, and its rate at kT = 3 eV is 12% above theirs."}, "in_ωB97M-V": {"dipole_moment_D": 2.18, "mean_polarisability_Å³": 11.4}, "atoms_in_ωB97X-D3(BJ)_Å": "Si 0.000 0.000 0.000; C -2.099 1.377 -1.004; C -1.640 0.798 0.300; C -2.624 -0.300 0.570; C -3.467 -0.396 -0.486; C -3.141 0.642 -1.462; H -1.621 2.225 -1.499; H -1.502 1.524 1.120; H -2.607 -0.931 1.461; H -4.268 -1.129 -0.600; H -3.662 0.793 -2.410; F -0.042 -1.071 -1.159; F 1.090 1.083 -0.388; F 0.519 -0.732 1.306", "run_times": ["ωB97X-D3(BJ) relaxations of a neutral species, with its vibrations, and its single points in four functionals and with spin–orbit coupling, and its ions at that structure, its Hartree–Fock orbitals and its dipole in small fields, in PySCF (14 atoms): 541 s on 8 vCPUs (AMD EPYC).", "ωB97X-D3(BJ) single points of a neutral and its cation, with the neutral's Hartree–Fock orbitals and G0W0 levels, in PySCF (14 atoms): 66 s on 8 vCPUs (AMD EPYC)."]}